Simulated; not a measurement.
{"material": "amorphous Zr₀.₇Tm₀.₃O₁.₈₅ on 4H-SiC", "family": "amorphous insulators on GaN and silicon carbide", "design": {"channel": "4H-SiC", "host": "Zr", "guest": "Tm", "share": 0.3, "nitrogen": 0}, "what": "one periodic stack of amorphous Zr₀.₇Tm₀.₃O₁.₈₅ and 4H-SiC(0001), with two interfaces", "formula": "Tm10Zr23C120H24O73Si120", "method": "Quenched from the melt with the learned potential PET-MAD, and partly relaxed in r²SCAN (our DFT code) with the channel's inner planes held. The barriers use this stack's line-up, HSE06 edges for the channel, and dielectric-dependent PBE0 edges for the vibrating glass. The channel is two mirrored halves, whose backs are capped with hydrogen and face each other across a gap.", "check_against_measurements": {"summary": "Barriers for holes were compared with 18 photoemission values from three groups, mostly of simple oxides on GaN. A change of insulator within one group's values was 0.63 eV off, against 1.03 eV for predicting no change, but among the metal oxides alone it was hardly better than predicting no change. Barriers for electrons failed the same check (1.6 eV off, no better than no change), and oxynitrides, the interface's own dipole and the other properties are unchecked.", "properties": {"barrier for holes": {"bar": "missed, with an error in a change of 0.63 eV, where 0.5 was allowed and predicting no change gives 1.03", "least_change_taken_as_resolved": "0.65 eV"}}, "failed": {"barrier for electrons": "an error in a change of 1.63 eV, against a bar of 0.50 and 1.60 for predicting no change"}}, "known_limit": "Against 12 measured cases on GaN and SiC, ten of this method's conduction edges were within about 0.8 eV, as often high as low. MgO's was about 3 eV too low, and that of an oxide of Al and Ti 1.5 eV too high. So a change in the barrier for electrons between insulators was no better than predicting none. Where our DFT code holds a lanthanide's 4f shell in the core, it uses pslibrary's PAW files with an added f projector. That projector was set by agreement with VASP, so a repeat in VASP isn't wholly independent.", "caveats": ["The learned potential treated Tm as Lu. DFT has Tm with its 4f shell in the core, so the edges leave out any 4f levels.", "By our own rule, a cell is partly crystallised if its cations' strongest Bragg peak is over half a perfect crystal's. Glassy ones have 0.15 to 0.4 of it, and some lie between.", "The hybrid's gaps of these glasses can miss those of real films by about 2 eV either way. Silica's is 9.9 eV against a measured 8.9 (Afanas'ev and Stesmans, 2000), and MgO's barriers on GaN are 2.3 eV for holes and 0.1 for electrons, against a measured 1.2 and 2.8 (Supardan and colleagues, 2019)."], "quench_ps": 13.8, "partly_crystallised": false, "strongest_bragg_peak_of_the_cations": 0.304, "barriers_ev": {"electrons": 0.448, "holes": 2.133}, "r2scan_gap_at_one_k_point_ev": 2.214, "largest_force_left_ev_angstrom": 0.039, "structure_from_learned_potential": {"lattice_angstrom": [[9.228, 5.328, 0.0], [-9.228, 5.328, 0.0], [0.0, 0.0, 44.364]], "sites_fractional": [["Si", 0.9947, 0.5015, 0.6172], ["Si", 0.1651, 0.8345, 0.619], ["Si", 0.9982, 0.0031, 0.6196], ["Si", 0.1687, 0.3389, 0.6184], ["Si", 0.3362, 0.6739, 0.6154], ["Si", 0.3345, 0.1698, 0.6186], ["Si", 0.4998, 0.5023, 0.6177], ["Si", 0.6653, 0.8366, 0.6179], ["Si", 0.5013, 0.0029, 0.6185], ["Si", 0.666, 0.3371, 0.6176], ["Si", 0.8323, 0.6713, 0.6181], ["Si", 0.8347, 0.1704, 0.6189], ["C", 0.1644, 0.668, 0.6035], ["C", 0.3336, 0.0018, 0.6045], ["C", 0.1659, 0.1693, 0.6049], ["C", 0.3338, 0.5034, 0.6035], ["C", 0.5029, 0.8394, 0.6027], ["C", 0.4992, 0.3353, 0.6035], ["C", 0.6657, 0.67, 0.6039], ["C", 0.8333, 0.0027, 0.6045], ["C", 0.6678, 0.1699, 0.6043], ["C", 0.8307, 0.504, 0.6033], ["C", 0.9996, 0.8375, 0.6044], ["C", 0.0006, 0.3363, 0.6041], ["Si", 0.1659, 0.6669, 0.561], ["Si", 0.3333, 0.0002, 0.5615], ["Si", 0.1662, 0.1667, 0.5616], ["Si", 0.3331, 0.5, 0.5609], ["Si", 0.5009, 0.8349, 0.5606], ["Si", 0.4997, 0.3334, 0.561], ["Si", 0.6665, 0.6672, 0.5611], ["Si", 0.8335, 0.0004, 0.5615], ["Si", 0.6668, 0.167, 0.5614], ["Si", 0.8327, 0.5007, 0.5609], ["Si", 1.0, 0.8343, 0.5615], ["Si", 0.0001, 0.3336, 0.5613], ["C", 0.1667, 0.5, 0.5469], ["C", 0.3333, 0.8333, 0.5469], ["C", 0.1667, 1.0, 0.5469], ["C", 0.3333, 0.3333, 0.5469], ["C", 0.5, 0.6667, 0.5469], ["C", 0.5, 0.1667, 0.5469], ["C", 0.6667, 0.5, 0.5469], ["C", 0.8333, 0.8333, 0.5469], ["C", 0.6667, 1.0, 0.5469], ["C", 0.8333, 0.3333, 0.5469], ["C", 0.0, 0.6667, 0.5469], ["C", 0.0, 0.1667, 0.5469], ["Si", 0.1667, 0.5, 0.5042], ["Si", 0.3333, 0.8333, 0.5042], ["Si", 0.1667, 1.0, 0.5042], ["Si", 0.3333, 0.3333, 0.5042], ["Si", 0.5, 0.6667, 0.5042], ["Si", 0.5, 0.1667, 0.5042], ["Si", 0.6667, 0.5, 0.5042], ["Si", 0.8333, 0.8333, 0.5042], ["Si", 0.6667, 1.0, 0.5042], ["Si", 0.8333, 0.3333, 0.5042], ["Si", 0.0, 0.6667, 0.5042], ["Si", 0.0, 0.1667, 0.5042], ["C", 0.1667, 0.6667, 0.49], ["C", 0.3333, 0.0, 0.49], ["C", 0.1667, 0.1667, 0.49], ["C", 0.3333, 0.5, 0.49], ["C", 0.5, 0.8333, 0.49], ["C", 0.5, 0.3333, 0.49], ["C", 0.6667, 0.6667, 0.49], ["C", 0.8333, 0.0, 0.49], ["C", 0.6667, 0.1667, 0.49], ["C", 0.8333, 0.5, 0.49], ["C", 0.0, 0.8333, 0.49], ["C", 0.0, 0.3333, 0.49], ["Si", 0.1667, 0.6667, 0.4474], ["Si", 0.3333, 0.0, 0.4474], ["Si", 0.1667, 0.1667, 0.4474], ["Si", 0.3333, 0.5, 0.4474], ["Si", 0.5, 0.8333, 0.4474], ["Si", 0.5, 0.3333, 0.4474], ["Si", 0.6667, 0.6667, 0.4474], ["Si", 0.8333, 0.0, 0.4474], ["Si", 0.6667, 0.1667, 0.4474], ["Si", 0.8333, 0.5, 0.4474], ["Si", 0.0, 0.8333, 0.4474], ["Si", 0.0, 0.3333, 0.4474], ["C", 1.0, 0.5, 0.4334], ["C", 0.1667, 0.8333, 0.4334], ["C", 0.0, 0.0, 0.4334], ["C", 0.1667, 0.3333, 0.4334], ["C", 0.3333, 0.6667, 0.4334], ["C", 0.3333, 0.1667, 0.4334], ["C", 0.5, 0.5, 0.4334], ["C", 0.6667, 0.8333, 0.4334], ["C", 0.5, 1.0, 0.4334], ["C", 0.6667, 0.3333, 0.4334], ["C", 0.8333, 0.6667, 0.4334], ["C", 0.8333, 0.1667, 0.4334], ["Si", 1.0, 0.5, 0.3907], ["Si", 0.1667, 0.8333, 0.3907], ["Si", 0.0, 0.0, 0.3907], ["Si", 0.1667, 0.3333, 0.3907], ["Si", 0.3333, 0.6667, 0.3907], ["Si", 0.3333, 0.1667, 0.3907], ["Si", 0.5, 0.5, 0.3907], ["Si", 0.6667, 0.8333, 0.3907], ["Si", 0.5, 1.0, 0.3907], ["Si", 0.6667, 0.3333, 0.3907], ["Si", 0.8333, 0.6667, 0.3907], ["Si", 0.8333, 0.1667, 0.3907], ["C", 0.1667, 0.6667, 0.3765], ["C", 0.3333, 0.0, 0.3765], ["C", 0.1667, 0.1667, 0.3765], ["C", 0.3333, 0.5, 0.3765], ["C", 0.5, 0.8333, 0.3765], ["C", 0.5, 0.3333, 0.3765], ["C", 0.6667, 0.6667, 0.3765], ["C", 0.8333, 0.0, 0.3765], ["C", 0.6667, 0.1667, 0.3765], ["C", 0.8333, 0.5, 0.3765], ["C", 0.0, 0.8333, 0.3765], ["C", 0.0, 0.3333, 0.3765], ["H", 0.1667, 0.6667, 0.3524], ["H", 0.3333, 0.0, 0.3524], ["H", 0.1667, 0.1667, 0.3524], ["H", 0.3333, 0.5, 0.3524], ["H", 0.5, 0.8333, 0.3524], ["H", 0.5, 0.3333, 0.3524], ["H", 0.6667, 0.6667, 0.3524], ["H", 0.8333, 0.0, 0.3524], ["H", 0.6667, 0.1667, 0.3524], ["H", 0.8333, 0.5, 0.3524], ["H", 0.0, 0.8333, 0.3524], ["H", 0.0, 0.3333, 0.3524], ["Si", 0.0022, 0.5004, 0.9995], ["Si", 0.1657, 0.8352, 0.0006], ["Si", 0.0017, 0.9999, 0.9997], ["Si", 0.1637, 0.329, 0.9999], ["Si", 0.3349, 0.6719, 0.9994], ["Si", 0.3347, 0.1706, 0.9994], ["Si", 0.4999, 0.4994, 0.9993], ["Si", 0.6707, 0.836, 0.0002], ["Si", 0.5055, 0.0034, 0.0017], ["Si", 0.6681, 0.3356, 0.9998], ["Si", 0.8333, 0.6656, 0.0008], ["Si", 0.8375, 0.1701, 0.0013], ["C", 0.167, 0.6681, 0.0138], ["C", 0.3359, 0.0026, 0.0136], ["C", 0.1672, 0.1658, 0.0143], ["C", 0.3321, 0.5008, 0.0123], ["C", 0.5032, 0.8348, 0.0144], ["C", 0.5011, 0.3345, 0.0143], ["C", 0.6663, 0.6672, 0.0139], ["C", 0.8362, 0.0021, 0.0143], ["C", 0.6702, 0.1699, 0.0144], ["C", 0.8358, 0.5004, 0.0139], ["C", 0.9995, 0.8336, 0.0145], ["C", 0.0021, 0.3353, 0.0146], ["Si", 0.1665, 0.6667, 0.0566], ["Si", 0.3338, 0.0008, 0.0566], ["Si", 0.1667, 0.1665, 0.0567], ["Si", 0.333, 0.5001, 0.056], ["Si", 0.5005, 0.8332, 0.0569], ["Si", 0.5, 0.3335, 0.0566], ["Si", 0.6663, 0.6666, 0.0566], ["Si", 0.834, 0.0003, 0.0569], ["Si", 0.6673, 0.1674, 0.057], ["Si", 0.8339, 0.5001, 0.0566], ["Si", 0.9999, 0.8334, 0.0569], ["Si", 0.0005, 0.3338, 0.057], ["C", 0.1667, 0.5, 0.0708], ["C", 0.3333, 0.8333, 0.0708], ["C", 0.1667, 1.0, 0.0708], ["C", 0.3333, 0.3333, 0.0708], ["C", 0.5, 0.6667, 0.0708], ["C", 0.5, 0.1667, 0.0708], ["C", 0.6667, 0.5, 0.0708], ["C", 0.8333, 0.8333, 0.0708], ["C", 0.6667, 1.0, 0.0708], ["C", 0.8333, 0.3333, 0.0708], ["C", 0.0, 0.6667, 0.0708], ["C", 0.0, 0.1667, 0.0708], ["Si", 0.1667, 0.5, 0.1135], ["Si", 0.3333, 0.8333, 0.1135], ["Si", 0.1667, 1.0, 0.1135], ["Si", 0.3333, 0.3333, 0.1135], ["Si", 0.5, 0.6667, 0.1135], ["Si", 0.5, 0.1667, 0.1135], ["Si", 0.6667, 0.5, 0.1135], ["Si", 0.8333, 0.8333, 0.1135], ["Si", 0.6667, 1.0, 0.1135], ["Si", 0.8333, 0.3333, 0.1135], ["Si", 0.0, 0.6667, 0.1135], ["Si", 0.0, 0.1667, 0.1135], ["C", 0.1667, 0.6667, 0.1277], ["C", 0.3333, 0.0, 0.1277], ["C", 0.1667, 0.1667, 0.1277], ["C", 0.3333, 0.5, 0.1277], ["C", 0.5, 0.8333, 0.1277], ["C", 0.5, 0.3333, 0.1277], ["C", 0.6667, 0.6667, 0.1277], ["C", 0.8333, 0.0, 0.1277], ["C", 0.6667, 0.1667, 0.1277], ["C", 0.8333, 0.5, 0.1277], ["C", 0.0, 0.8333, 0.1277], ["C", 0.0, 0.3333, 0.1277], ["Si", 0.1667, 0.6667, 0.1703], ["Si", 0.3333, 0.0, 0.1703], ["Si", 0.1667, 0.1667, 0.1703], ["Si", 0.3333, 0.5, 0.1703], ["Si", 0.5, 0.8333, 0.1703], ["Si", 0.5, 0.3333, 0.1703], ["Si", 0.6667, 0.6667, 0.1703], ["Si", 0.8333, 0.0, 0.1703], ["Si", 0.6667, 0.1667, 0.1703], ["Si", 0.8333, 0.5, 0.1703], ["Si", 0.0, 0.8333, 0.1703], ["Si", 0.0, 0.3333, 0.1703], ["C", 1.0, 0.5, 0.1843], ["C", 0.1667, 0.8333, 0.1843], ["C", 0.0, 0.0, 0.1843], ["C", 0.1667, 0.3333, 0.1843], ["C", 0.3333, 0.6667, 0.1843], ["C", 0.3333, 0.1667, 0.1843], ["C", 0.5, 0.5, 0.1843], ["C", 0.6667, 0.8333, 0.1843], ["C", 0.5, 1.0, 0.1843], ["C", 0.6667, 0.3333, 0.1843], ["C", 0.8333, 0.6667, 0.1843], ["C", 0.8333, 0.1667, 0.1843], ["Si", 1.0, 0.5, 0.227], ["Si", 0.1667, 0.8333, 0.227], ["Si", 0.0, 0.0, 0.227], ["Si", 0.1667, 0.3333, 0.227], ["Si", 0.3333, 0.6667, 0.227], ["Si", 0.3333, 0.1667, 0.227], ["Si", 0.5, 0.5, 0.227], ["Si", 0.6667, 0.8333, 0.227], ["Si", 0.5, 1.0, 0.227], ["Si", 0.6667, 0.3333, 0.227], ["Si", 0.8333, 0.6667, 0.227], ["Si", 0.8333, 0.1667, 0.227], ["C", 0.1667, 0.6667, 0.2412], ["C", 0.3333, 0.0, 0.2412], ["C", 0.1667, 0.1667, 0.2412], ["C", 0.3333, 0.5, 0.2412], ["C", 0.5, 0.8333, 0.2412], ["C", 0.5, 0.3333, 0.2412], ["C", 0.6667, 0.6667, 0.2412], ["C", 0.8333, 0.0, 0.2412], ["C", 0.6667, 0.1667, 0.2412], ["C", 0.8333, 0.5, 0.2412], ["C", 0.0, 0.8333, 0.2412], ["C", 0.0, 0.3333, 0.2412], ["H", 0.1667, 0.6667, 0.2654], ["H", 0.3333, 0.0, 0.2654], ["H", 0.1667, 0.1667, 0.2654], ["H", 0.3333, 0.5, 0.2654], ["H", 0.5, 0.8333, 0.2654], ["H", 0.5, 0.3333, 0.2654], ["H", 0.6667, 0.6667, 0.2654], ["H", 0.8333, 0.0, 0.2654], ["H", 0.6667, 0.1667, 0.2654], ["H", 0.8333, 0.5, 0.2654], ["H", 0.0, 0.8333, 0.2654], ["H", 0.0, 0.3333, 0.2654], ["O", 0.0068, 0.4873, 0.9623], ["Tm", 0.6537, 0.7068, 0.8738], ["O", 0.2828, 0.0707, 0.9031], ["Tm", 0.1016, 0.0044, 0.8718], ["O", 0.6045, 0.8299, 0.7728], ["O", 0.5016, 0.4914, 0.9626], ["O", 0.0273, 0.6278, 0.7156], ["Tm", 0.3731, 0.2352, 0.752], ["O", 0.1012, 0.3624, 0.7786], ["O", 0.2834, 0.1573, 0.8437], ["Zr", 0.5711, 0.1865, 0.6884], ["O", 0.8547, 0.2273, 0.8447], ["O", 0.8936, 0.0552, 0.7808], ["O", 0.6872, 0.8539, 0.9628], ["O", 0.8209, 0.1924, 0.9073], ["O", 0.8479, 0.1752, 0.6557], ["O", 0.9523, 0.0281, 0.8404], ["Zr", 0.4472, 0.193, 0.8728], ["O", 0.3373, 0.1731, 0.6557], ["Zr", 0.2134, 0.4861, 0.7441], ["Tm", 0.8284, 0.5125, 0.6891], ["Tm", 0.7477, 0.8795, 0.8085], ["O", 0.9923, 0.004, 0.6577], ["O", 0.1638, 0.343, 0.8433], ["O", 0.6675, 0.3401, 0.6545], ["Zr", 0.9119, 0.6873, 0.8097], ["O", 0.5164, 0.9549, 0.9069], ["Zr", 0.8003, 0.3599, 0.8664], ["Zr", 0.3588, 0.3901, 0.6881], ["O", 0.7135, 0.6101, 0.7105], ["Tm", 0.164, 0.6036, 0.6813], ["Zr", 0.6858, 0.0134, 0.9358], ["O", 0.1755, 0.3456, 0.6561], ["O", 0.856, 0.4964, 0.7941], ["O", 0.3394, 0.7013, 0.9628], ["Zr", 0.8488, 0.0769, 0.8722], ["Tm", 0.0091, 0.9682, 0.7532], ["O", 0.6181, 0.2896, 0.8386], ["O", 0.6431, 0.3097, 0.898], ["O", 0.8407, 0.1749, 0.9638], ["O", 0.6306, 0.7988, 0.7149], ["O", 0.6604, 0.8366, 0.6555], ["O", 0.0858, 0.8423, 0.8398], ["O", 0.2335, 0.6754, 0.8482], ["O", 0.9776, 0.8621, 0.7109], ["O", 0.6684, 0.3409, 0.9632], ["Zr", 0.7948, 0.8023, 0.6879], ["O", 0.979, 0.5009, 0.6539], ["O", 0.1596, 0.831, 0.6556], ["O", 0.4358, 0.1265, 0.7868], ["O", 0.9972, 0.9882, 0.9627], ["O", 0.1795, 0.1312, 0.7865], ["Zr", 0.6652, 0.3075, 0.7917], ["O", 0.5183, 0.0033, 0.9641], ["O", 0.1759, 0.2038, 0.7058], ["O", 0.3439, 0.5749, 0.7012], ["O", 0.2005, 0.4033, 0.9124], ["Zr", 0.2638, 0.0081, 0.8109], ["O", 0.9997, 0.8213, 0.9024], ["O", 0.3991, 0.9951, 0.849], ["Zr", 0.2357, 0.228, 0.9275], ["O", 0.7513, 0.7078, 0.8331], ["Zr", 0.9943, 0.2061, 0.6882], ["O", 0.3494, 0.6958, 0.6517], ["O", 0.7406, 0.3104, 0.71], ["O", 0.5818, 0.4114, 0.7699], ["O", 0.4356, 0.6405, 0.8742], ["Zr", 0.3288, 0.8531, 0.939], ["Zr", 0.4271, 0.8355, 0.8667], ["O", 0.4238, 0.3472, 0.9037], ["O", 0.3778, 0.4416, 0.744], ["O", 0.5743, 0.0168, 0.7132], ["O", 0.0105, 0.4666, 0.8912], ["Zr", 0.4916, 0.8267, 0.6868], ["O", 0.8265, 0.6626, 0.9639], ["O", 0.1412, 0.3039, 0.963], ["O", 0.1693, 0.842, 0.9636], ["O", 0.7073, 0.1654, 0.7723], ["O", 0.5109, 0.0041, 0.6559], ["O", 0.0395, 0.1224, 0.9017], ["O", 0.8263, 0.6761, 0.6552], ["Zr", 0.8699, 0.8216, 0.9341], ["O", 0.8774, 0.5591, 0.8524], ["O", 0.4613, 0.2803, 0.7072], ["O", 0.2602, 0.7443, 0.9016], ["Tm", 0.067, 0.6931, 0.8761], ["O", 0.256, 0.6745, 0.76], ["Zr", 0.2174, 0.4977, 0.8714], ["Zr", 0.1767, 0.786, 0.7399], ["Tm", 0.1756, 0.0023, 0.685], ["O", 0.758, 0.9018, 0.906], ["O", 0.2356, 0.0059, 0.7338], ["Zr", 0.0068, 0.3497, 0.9325], ["O", 0.0623, 0.3922, 0.7102], ["O", 0.878, 0.0488, 0.7192], ["O", 0.1054, 0.84, 0.782], ["O", 0.3063, 0.8123, 0.7039], ["O", 0.3291, 0.1816, 0.9627], ["O", 0.4928, 0.4959, 0.6544], ["O", 0.6497, 0.9057, 0.8526], ["Tm", 0.6131, 0.6233, 0.7503], ["Zr", 0.0629, 0.2136, 0.8072], ["O", 0.8278, 0.7672, 0.7762], ["Zr", 0.6055, 0.4366, 0.9321], ["Zr", 0.7028, 0.0112, 0.7468], ["O", 0.7118, 0.624, 0.9106]]}, "structure_after_r2scan": {"lattice_angstrom": [[9.228, 5.328, 0.0], [-9.228, 5.328, 0.0], [0.0, 0.0, 44.364]], "sites_fractional": [["Si", 0.9984, 0.5013, 0.6176], ["Si", 0.1671, 0.8325, 0.6186], ["Si", 0.9985, 0.9997, 0.6191], ["Si", 0.1669, 0.3348, 0.618], ["Si", 0.3357, 0.6687, 0.616], ["Si", 0.3321, 0.1663, 0.6177], ["Si", 0.4995, 0.4993, 0.617], ["Si", 0.6666, 0.834, 0.6168], ["Si", 0.5015, 0.0029, 0.6175], ["Si", 0.6671, 0.3355, 0.6177], ["Si", 0.8322, 0.6687, 0.6176], ["Si", 0.8346, 0.1678, 0.6188], ["C", 0.1668, 0.6666, 0.6035], ["C", 0.3338, 0.0005, 0.6039], ["C", 0.165, 0.1667, 0.6043], ["C", 0.333, 0.5, 0.6033], ["C", 0.5016, 0.8365, 0.6031], ["C", 0.4996, 0.3325, 0.6035], ["C", 0.6657, 0.6671, 0.6033], ["C", 0.8339, 0.001, 0.6041], ["C", 0.6686, 0.1688, 0.6042], ["C", 0.8327, 0.5021, 0.6037], ["C", 0.0003, 0.8347, 0.6043], ["C", 0.0002, 0.3344, 0.6041], ["Si", 0.1664, 0.6666, 0.561], ["Si", 0.3334, 0.0, 0.5613], ["Si", 0.1659, 0.1664, 0.5614], ["Si", 0.3328, 0.4995, 0.5609], ["Si", 0.5004, 0.8342, 0.5607], ["Si", 0.4999, 0.3328, 0.561], ["Si", 0.6665, 0.6666, 0.5609], ["Si", 0.8337, 0.0003, 0.5613], ["Si", 0.6671, 0.167, 0.5613], ["Si", 0.8331, 0.5004, 0.5611], ["Si", 0.0001, 0.8338, 0.5615], ["Si", 0.0, 0.3334, 0.5613], ["C", 0.1667, 0.5, 0.5469], ["C", 0.3333, 0.8333, 0.5469], ["C", 0.1667, 1.0, 0.5469], ["C", 0.3333, 0.3333, 0.5469], ["C", 0.5, 0.6667, 0.5469], ["C", 0.5, 0.1667, 0.5469], ["C", 0.6667, 0.5, 0.5469], ["C", 0.8333, 0.8333, 0.5469], ["C", 0.6667, 1.0, 0.5469], ["C", 0.8333, 0.3333, 0.5469], ["C", 0.0, 0.6667, 0.5469], ["C", 0.0, 0.1667, 0.5469], ["Si", 0.1667, 0.5, 0.5042], ["Si", 0.3333, 0.8333, 0.5042], ["Si", 0.1667, 1.0, 0.5042], ["Si", 0.3333, 0.3333, 0.5042], ["Si", 0.5, 0.6667, 0.5042], ["Si", 0.5, 0.1667, 0.5042], ["Si", 0.6667, 0.5, 0.5042], ["Si", 0.8333, 0.8333, 0.5042], ["Si", 0.6667, 1.0, 0.5042], ["Si", 0.8333, 0.3333, 0.5042], ["Si", 0.0, 0.6667, 0.5042], ["Si", 0.0, 0.1667, 0.5042], ["C", 0.1667, 0.6667, 0.49], ["C", 0.3333, 0.0, 0.49], ["C", 0.1667, 0.1667, 0.49], ["C", 0.3333, 0.5, 0.49], ["C", 0.5, 0.8333, 0.49], ["C", 0.5, 0.3333, 0.49], ["C", 0.6667, 0.6667, 0.49], ["C", 0.8333, 0.0, 0.49], ["C", 0.6667, 0.1667, 0.49], ["C", 0.8333, 0.5, 0.49], ["C", 0.0, 0.8333, 0.49], ["C", 0.0, 0.3333, 0.49], ["Si", 0.1667, 0.6667, 0.4474], ["Si", 0.3333, 0.0, 0.4474], ["Si", 0.1667, 0.1667, 0.4474], ["Si", 0.3333, 0.5, 0.4474], ["Si", 0.5, 0.8333, 0.4474], ["Si", 0.5, 0.3333, 0.4474], ["Si", 0.6667, 0.6667, 0.4474], ["Si", 0.8333, 0.0, 0.4474], ["Si", 0.6667, 0.1667, 0.4474], ["Si", 0.8333, 0.5, 0.4474], ["Si", 0.0, 0.8333, 0.4474], ["Si", 0.0, 0.3333, 0.4474], ["C", 1.0, 0.5, 0.4334], ["C", 0.1667, 0.8333, 0.4334], ["C", 0.0, 0.0, 0.4334], ["C", 0.1667, 0.3333, 0.4334], ["C", 0.3333, 0.6667, 0.4334], ["C", 0.3333, 0.1667, 0.4334], ["C", 0.5, 0.5, 0.4334], ["C", 0.6667, 0.8333, 0.4334], ["C", 0.5, 1.0, 0.4334], ["C", 0.6667, 0.3333, 0.4334], ["C", 0.8333, 0.6667, 0.4334], ["C", 0.8333, 0.1667, 0.4334], ["Si", 1.0, 0.5, 0.3907], ["Si", 0.1667, 0.8333, 0.3907], ["Si", 0.0, 0.0, 0.3907], ["Si", 0.1667, 0.3333, 0.3907], ["Si", 0.3333, 0.6667, 0.3907], ["Si", 0.3333, 0.1667, 0.3907], ["Si", 0.5, 0.5, 0.3907], ["Si", 0.6667, 0.8333, 0.3907], ["Si", 0.5, 1.0, 0.3907], ["Si", 0.6667, 0.3333, 0.3907], ["Si", 0.8333, 0.6667, 0.3907], ["Si", 0.8333, 0.1667, 0.3907], ["C", 0.1667, 0.6667, 0.3765], ["C", 0.3333, 0.0, 0.3765], ["C", 0.1667, 0.1667, 0.3765], ["C", 0.3333, 0.5, 0.3765], ["C", 0.5, 0.8333, 0.3765], ["C", 0.5, 0.3333, 0.3765], ["C", 0.6667, 0.6667, 0.3765], ["C", 0.8333, 0.0, 0.3765], ["C", 0.6667, 0.1667, 0.3765], ["C", 0.8333, 0.5, 0.3765], ["C", 0.0, 0.8333, 0.3765], ["C", 0.0, 0.3333, 0.3765], ["H", 0.1667, 0.6667, 0.3524], ["H", 0.3333, 0.0, 0.3524], ["H", 0.1667, 0.1667, 0.3524], ["H", 0.3333, 0.5, 0.3524], ["H", 0.5, 0.8333, 0.3524], ["H", 0.5, 0.3333, 0.3524], ["H", 0.6667, 0.6667, 0.3524], ["H", 0.8333, 0.0, 0.3524], ["H", 0.6667, 0.1667, 0.3524], ["H", 0.8333, 0.5, 0.3524], ["H", 0.0, 0.8333, 0.3524], ["H", 0.0, 0.3333, 0.3524], ["Si", 1.0, 0.4978, 0.9994], ["Si", 0.1634, 0.8315, 0.0003], ["Si", 0.0016, 0.9974, 0.9997], ["Si", 0.1618, 0.3271, 0.0004], ["Si", 0.3328, 0.6705, 0.9984], ["Si", 0.3346, 0.1679, 0.9999], ["Si", 0.4973, 0.4967, 0.9992], ["Si", 0.6691, 0.833, 0.0005], ["Si", 0.5012, 0.9993, 0.0007], ["Si", 0.6659, 0.3332, 0.9998], ["Si", 0.8331, 0.6651, 0.0011], ["Si", 0.8327, 0.1652, 0.0011], ["C", 0.165, 0.6653, 0.0137], ["C", 0.3337, 0.9994, 0.0134], ["C", 0.1667, 0.1641, 0.0143], ["C", 0.3302, 0.4994, 0.0122], ["C", 0.5017, 0.833, 0.014], ["C", 0.4999, 0.3326, 0.0145], ["C", 0.6646, 0.6645, 0.0139], ["C", 0.8357, 0.9998, 0.0141], ["C", 0.6664, 0.1662, 0.014], ["C", 0.834, 0.4984, 0.0138], ["C", 0.9992, 0.8324, 0.0148], ["C", 0.9985, 0.3315, 0.0144], ["Si", 0.1661, 0.6661, 0.0564], ["Si", 0.3335, 0.0001, 0.0565], ["Si", 0.1666, 0.1659, 0.0568], ["Si", 0.3326, 0.5001, 0.0559], ["Si", 0.5002, 0.8329, 0.0566], ["Si", 0.4999, 0.3332, 0.0567], ["Si", 0.6658, 0.666, 0.0566], ["Si", 0.8341, 1.0, 0.0568], ["Si", 0.6664, 0.1666, 0.0568], ["Si", 0.8336, 0.4997, 0.0565], ["Si", 1.0, 0.8334, 0.0569], ["Si", 0.9997, 0.3331, 0.0569], ["C", 0.1667, 0.5, 0.0708], ["C", 0.3333, 0.8333, 0.0708], ["C", 0.1667, 1.0, 0.0708], ["C", 0.3333, 0.3333, 0.0708], ["C", 0.5, 0.6667, 0.0708], ["C", 0.5, 0.1667, 0.0708], ["C", 0.6667, 0.5, 0.0708], ["C", 0.8333, 0.8333, 0.0708], ["C", 0.6667, 1.0, 0.0708], ["C", 0.8333, 0.3333, 0.0708], ["C", 0.0, 0.6667, 0.0708], ["C", 0.0, 0.1667, 0.0708], ["Si", 0.1667, 0.5, 0.1135], ["Si", 0.3333, 0.8333, 0.1135], ["Si", 0.1667, 1.0, 0.1135], ["Si", 0.3333, 0.3333, 0.1135], ["Si", 0.5, 0.6667, 0.1135], ["Si", 0.5, 0.1667, 0.1135], ["Si", 0.6667, 0.5, 0.1135], ["Si", 0.8333, 0.8333, 0.1135], ["Si", 0.6667, 1.0, 0.1135], ["Si", 0.8333, 0.3333, 0.1135], ["Si", 0.0, 0.6667, 0.1135], ["Si", 0.0, 0.1667, 0.1135], ["C", 0.1667, 0.6667, 0.1277], ["C", 0.3333, 0.0, 0.1277], ["C", 0.1667, 0.1667, 0.1277], ["C", 0.3333, 0.5, 0.1277], ["C", 0.5, 0.8333, 0.1277], ["C", 0.5, 0.3333, 0.1277], ["C", 0.6667, 0.6667, 0.1277], ["C", 0.8333, 0.0, 0.1277], ["C", 0.6667, 0.1667, 0.1277], ["C", 0.8333, 0.5, 0.1277], ["C", 0.0, 0.8333, 0.1277], ["C", 0.0, 0.3333, 0.1277], ["Si", 0.1667, 0.6667, 0.1703], ["Si", 0.3333, 0.0, 0.1703], ["Si", 0.1667, 0.1667, 0.1703], ["Si", 0.3333, 0.5, 0.1703], ["Si", 0.5, 0.8333, 0.1703], ["Si", 0.5, 0.3333, 0.1703], ["Si", 0.6667, 0.6667, 0.1703], ["Si", 0.8333, 0.0, 0.1703], ["Si", 0.6667, 0.1667, 0.1703], ["Si", 0.8333, 0.5, 0.1703], ["Si", 0.0, 0.8333, 0.1703], ["Si", 0.0, 0.3333, 0.1703], ["C", 1.0, 0.5, 0.1843], ["C", 0.1667, 0.8333, 0.1843], ["C", 0.0, 0.0, 0.1843], ["C", 0.1667, 0.3333, 0.1843], ["C", 0.3333, 0.6667, 0.1843], ["C", 0.3333, 0.1667, 0.1843], ["C", 0.5, 0.5, 0.1843], ["C", 0.6667, 0.8333, 0.1843], ["C", 0.5, 1.0, 0.1843], ["C", 0.6667, 0.3333, 0.1843], ["C", 0.8333, 0.6667, 0.1843], ["C", 0.8333, 0.1667, 0.1843], ["Si", 1.0, 0.5, 0.227], ["Si", 0.1667, 0.8333, 0.227], ["Si", 0.0, 0.0, 0.227], ["Si", 0.1667, 0.3333, 0.227], ["Si", 0.3333, 0.6667, 0.227], ["Si", 0.3333, 0.1667, 0.227], ["Si", 0.5, 0.5, 0.227], ["Si", 0.6667, 0.8333, 0.227], ["Si", 0.5, 1.0, 0.227], ["Si", 0.6667, 0.3333, 0.227], ["Si", 0.8333, 0.6667, 0.227], ["Si", 0.8333, 0.1667, 0.227], ["C", 0.1667, 0.6667, 0.2412], ["C", 0.3333, 0.0, 0.2412], ["C", 0.1667, 0.1667, 0.2412], ["C", 0.3333, 0.5, 0.2412], ["C", 0.5, 0.8333, 0.2412], ["C", 0.5, 0.3333, 0.2412], ["C", 0.6667, 0.6667, 0.2412], ["C", 0.8333, 0.0, 0.2412], ["C", 0.6667, 0.1667, 0.2412], ["C", 0.8333, 0.5, 0.2412], ["C", 0.0, 0.8333, 0.2412], ["C", 0.0, 0.3333, 0.2412], ["H", 0.1667, 0.6667, 0.2654], ["H", 0.3333, 0.0, 0.2654], ["H", 0.1667, 0.1667, 0.2654], ["H", 0.3333, 0.5, 0.2654], ["H", 0.5, 0.8333, 0.2654], ["H", 0.5, 0.3333, 0.2654], ["H", 0.6667, 0.6667, 0.2654], ["H", 0.8333, 0.0, 0.2654], ["H", 0.6667, 0.1667, 0.2654], ["H", 0.8333, 0.5, 0.2654], ["H", 0.0, 0.8333, 0.2654], ["H", 0.0, 0.3333, 0.2654], ["O", 0.0015, 0.48, 0.9623], ["Tm", 0.6394, 0.6564, 0.8744], ["O", 0.2574, 0.9725, 0.9034], ["Tm", 0.0829, 0.9568, 0.8715], ["O", 0.5951, 0.7699, 0.7702], ["O", 0.4931, 0.4829, 0.9628], ["O", 0.0394, 0.6063, 0.7157], ["Tm", 0.3609, 0.1896, 0.754], ["O", 0.0591, 0.2949, 0.7778], ["O", 0.2745, 0.0969, 0.8461], ["Zr", 0.5931, 0.1887, 0.6898], ["O", 0.8344, 0.1817, 0.8455], ["O", 0.8781, 0.9913, 0.7786], ["O", 0.6873, 0.8491, 0.9631], ["O", 0.8091, 0.1582, 0.9063], ["O", 0.844, 0.1685, 0.6558], ["O", 0.9289, 0.9776, 0.8406], ["Zr", 0.43, 0.1179, 0.8763], ["O", 0.325, 0.1652, 0.6547], ["Zr", 0.2031, 0.4276, 0.7477], ["Tm", 0.8454, 0.5214, 0.6883], ["Tm", 0.7281, 0.8225, 0.8079], ["O", 0.9939, 0.9995, 0.6571], ["O", 0.1466, 0.2876, 0.8421], ["O", 0.6714, 0.3392, 0.6549], ["Zr", 0.8944, 0.628, 0.8117], ["O", 0.5051, 0.9442, 0.9032], ["Zr", 0.7781, 0.3127, 0.8684], ["Zr", 0.3584, 0.3485, 0.684], ["O", 0.6995, 0.588, 0.71], ["Tm", 0.1714, 0.5491, 0.684], ["Zr", 0.6678, 0.9942, 0.9353], ["O", 0.1696, 0.3372, 0.656], ["O", 0.8383, 0.4332, 0.7991], ["O", 0.3359, 0.7009, 0.9623], ["Zr", 0.8217, 0.0265, 0.8716], ["Tm", 0.998, 0.8987, 0.7551], ["O", 0.5966, 0.223, 0.841], ["O", 0.6181, 0.2664, 0.8994], ["O", 0.8277, 0.1619, 0.9632], ["O", 0.6075, 0.7772, 0.7118], ["O", 0.6635, 0.8324, 0.6542], ["O", 0.0663, 0.7904, 0.8407], ["O", 0.2094, 0.6196, 0.8499], ["O", 0.9641, 0.8284, 0.709], ["O", 0.6614, 0.3321, 0.9631], ["Zr", 0.7792, 0.7846, 0.6883], ["O", 0.9945, 0.5042, 0.6544], ["O", 0.1692, 0.8331, 0.6549], ["O", 0.4201, 0.0719, 0.7871], ["O", 0.006, 0.9914, 0.9618], ["O", 0.1629, 0.0737, 0.7877], ["Zr", 0.6498, 0.2437, 0.7935], ["O", 0.5075, 0.9961, 0.9625], ["O", 0.1709, 0.1765, 0.7059], ["O", 0.3309, 0.4949, 0.7066], ["O", 0.1585, 0.3345, 0.9106], ["Zr", 0.2521, 0.9518, 0.8122], ["O", 0.9566, 0.7693, 0.9003], ["O", 0.3808, 0.9276, 0.8462], ["Zr", 0.186, 0.1746, 0.9319], ["O", 0.7308, 0.6517, 0.8328], ["Zr", 0.9872, 0.1751, 0.6876], ["O", 0.348, 0.6766, 0.6528], ["O", 0.7574, 0.3211, 0.7106], ["O", 0.5812, 0.3517, 0.7685], ["O", 0.416, 0.5814, 0.8727], ["Zr", 0.3145, 0.8481, 0.9361], ["Zr", 0.4074, 0.7789, 0.8678], ["O", 0.3699, 0.2587, 0.9049], ["O", 0.365, 0.395, 0.7595], ["O", 0.5824, 0.0123, 0.7128], ["O", 0.9941, 0.4286, 0.8927], ["Zr", 0.499, 0.8363, 0.6829], ["O", 0.837, 0.6733, 0.9647], ["O", 0.1333, 0.2963, 0.9636], ["O", 0.1632, 0.8363, 0.9635], ["O", 0.6908, 0.1023, 0.7739], ["O", 0.5112, 0.0062, 0.6551], ["O", 0.0028, 0.0471, 0.9039], ["O", 0.8244, 0.6712, 0.6546], ["Zr", 0.858, 0.8098, 0.9333], ["O", 0.8578, 0.514, 0.8556], ["O", 0.4536, 0.2472, 0.7083], ["O", 0.2543, 0.7026, 0.9034], ["Tm", 0.0521, 0.6498, 0.879], ["O", 0.2434, 0.6163, 0.7626], ["Zr", 0.1981, 0.4412, 0.8703], ["Zr", 0.1897, 0.7461, 0.7414], ["Tm", 0.1671, 0.9798, 0.6861], ["O", 0.7203, 0.8592, 0.9062], ["O", 0.2243, 0.9596, 0.7339], ["Zr", 0.9877, 0.3308, 0.934], ["O", 0.0485, 0.3501, 0.7121], ["O", 0.8586, 0.0046, 0.7151], ["O", 0.0954, 0.7843, 0.7826], ["O", 0.3178, 0.7609, 0.7066], ["O", 0.3326, 0.177, 0.9627], ["O", 0.4917, 0.4889, 0.6536], ["O", 0.6298, 0.8515, 0.8516], ["Tm", 0.5967, 0.5625, 0.752], ["Zr", 0.0437, 0.1566, 0.8061], ["O", 0.8131, 0.7032, 0.777], ["Zr", 0.5549, 0.3826, 0.9327], ["Zr", 0.6927, 0.9591, 0.7456], ["O", 0.6759, 0.5725, 0.9134]]}, "definitions": "The barrier for holes is the channel's valence edge less the insulator's, and that for electrons is the insulator's conduction edge less the channel's. By our own rule, the glass's valence edge passes over one filled level for every 20 anions, which in oxides usually puts it 0.2 to 0.7 eV under the highest, and with nitrogen can put it further. Its conduction edge passes over up to as many empty levels that are spread over fewer than ten atoms.", "run_times": ["r²SCAN and HSE06 on the channel's crystal in our DFT code (8 atoms): 8 s on 16 vCPUs (Intel Xeon).", "melt, quench and vibrations of the glass with PET-MAD, 6 runs (97 atoms): 1,408 to 1,802 s each on 4 vCPUs (AMD EPYC).", "r²SCAN relaxation of the glass in our DFT code, 6 runs (97 atoms): 163 to 649 s each on 16 vCPUs (Intel Xeon).", "levels of the glass in our DFT code, once with HSE06 and twice with dielectric-dependent PBE0, 6 runs (97 atoms): 340 to 589 s each on 16 vCPUs (Intel Xeon).", "melt and quench of the insulator on the channel with PET-MAD, 10 runs (274 atoms): 843 to 2,779 s each on 16 vCPUs (AMD EPYC, Intel Xeon).", "r²SCAN relaxation of the stack in our DFT code, 10 runs (370 atoms): 366 to 692 s each on 16 vCPUs (Intel Xeon)."]}